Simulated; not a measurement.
{"formula": "BaMn(BO3)2", "space_group": "R-3", "property": "dielectric response", "method": {"name": "r²SCAN+U (U = 1.7 eV on Mn) finite displacements for the vibrations and the Born charges, by forces and Berry phases, and HSE06 perturbation theory for the electronic permittivity, at 0 K, in its magnetic order", "program": "dft", "known_error": "In our tests of this method on magnetic insulators in which HSE06 gave a value, most of them with a U, the electronic permittivity was typically 5% from the measured one (12 crystals, whose mean errors reached 10%), and the static one typically 7% (15, many measured at room temperature, whose mean errors reached 21%)."}, "notes": ["Perturbation theory here doesn't take r²SCAN with spin, so the electronic permittivity is HSE06's, on the same structure.", "The indices and the reflectance, at normal incidence, hold well below the gap and above the vibrations, and the polarisability is by Clausius and Mossotti's relation. A single permittivity is a mean over directions, and the single index and the reflectance follow from the mean electronic permittivity. The principal indices are listed lowest first, and the birefringence is their spread.", "Tensors have x along a and y in the plane of a and b, and a Born tensor is that of the atom at its site's listed position, with a row for each direction of the field.", "The listed frequencies are harmonic, at Γ and transverse, with each degenerate set given once. Stability away from Γ wasn't calculated.", "The remaining notes are on the crystal's structure and ground state.", "In our tests on oxides, the gap in r²SCAN with a U missed measured ones by 0.5 eV on average, and was about as often too wide as too narrow.", "r²SCAN+U can choose the wrong magnetic order, or give one to a crystal that really has none."], "caution": "The crystal's structure or ground state is in some doubt; see the notes after the results.", "structure": {"cell": {"a": 4.866, "c": 17.244}, "sites": [["Ba", "3a", 0, 0, 0], ["Mn", "3b", 0, 0, 0.5], ["B", "6c", 0, 0, 0.225], ["O", "18f", 0.0217, 0.4296, 0.8975]], "relaxed_in": "r²SCAN+U (U = 1.7 eV on Mn)", "starting_structure": "a calculated one from the Alexandria database"}, "values": {"static_permittivity": 10.9, "electronic_permittivity": 3.95, "ionic_permittivity": 6.93, "refractive_index": 1.99, "principal_refractive_indices": [1.793, 2.076, 2.076], "birefringence": 0.283, "reflectance_below_the_gap": 0.109, "electronic_polarisability_Å3_per_formula_unit": 13.9, "static_permittivity_tensor": [[11.8, 0, 0], [0, 11.8, 0], [0, 0, 9.01]], "electronic_permittivity_tensor": [[4.31, 0, 0], [0, 4.31, 0], [0, 0, 3.22]], "born_charges_e": [{"site": "Ba", "mean": 2.91, "tensor": [[2.53, -0.08, 0], [0.08, 2.53, 0], [0, 0, 3.66]]}, {"site": "Mn", "mean": 4.2, "tensor": [[4.82, -0.33, 0], [0.33, 4.82, 0], [0, 0, 2.96]]}, {"site": "B", "mean": 2.61, "tensor": [[3.71, 0.91, 0], [-0.91, 3.71, 0], [0, 0, 0.42]]}, {"site": "O", "mean": -2.06, "tensor": [[-2.76, -1.15, -0.72], [-0.68, -2.16, -0.03], [-0.45, 0.05, -1.24]]}], "infrared_active_frequencies_cm-1": [105, 126, 279, 292, 427, 442, 624, 735, 976, 1184], "permittivity_that_each_adds": [1.93, 1.58, 0.16, 0.03, 1.97, 0.21, 0.06, 0.1, 0.01, 0.88], "other_optical_frequencies_cm-1": [168, 232, 400, 415, 618, 749, 977, 1229], "highest_polar_longitudinal_frequency_cm-1": 1367}, "ground_state": {"method": "r²SCAN+U", "program": "dft", "energy_above_hull_meV_per_atom": 21, "magnetic_order": "antiferromagnetic", "kind_of_order_is_decided_in_this_method": false}, "notes_on_the_results": {"notes": ["Of the 6.93 that the ions add to the mean permittivity, 1.97 comes from the vibration at 427 cm⁻¹ (kinetic energy 53% Mn and 43% O), 1.93 from that at 105 cm⁻¹ (54% Ba, 28% O and 14% Mn) and 1.58 from that at 126 cm⁻¹ (49% Ba and 40% O). The polar vibrations' mean frequency, weighted by what each adds and taken over inverse squares, is 155 cm⁻¹.", "The lowest optical vibration's kinetic energy is 54% Ba, 28% O and 14% Mn, and the highest one's 73% B and 27% O.", "The structure's symmetry forbids piezoelectricity.", "For comparison, the crystal was relaxed again and calculated wholly in PBEsol, with a U of 3.9 eV on Mn. Its volume there is 0.7% smaller. Its gap on the k-mesh is then 1.88 eV. That gives a mean electronic permittivity of 4.92 and a static one of 12.0, with the lowest vibration at 100 cm⁻¹. That relaxation, and any run in PBEsol with phonons or Berry phases, count in this record's times, but not in its values.", "The remaining notes are on the crystal's structure and ground state.", "The magnetic order is undecided, since the lowest states are too close to rank with confidence.", "The gap depends on the order: in r²SCAN+U and on the same k-points, another state, with a net moment of 3.0 μB per formula unit, has a gap that is 0.08 eV narrower."]}, "run_times": {"this_property": ["r²SCAN+U finite-difference Γ-point phonons with their ground state (20 atoms, 98 k-points, spin-polarised): 2.3 min on 16 vCPUs (AMD EPYC).", "r²SCAN+U single point with Berry-phase polarisation, 11 runs (20 atoms, 6×6×6 k-mesh, spin-polarised): 14 to 46 s each on 16 vCPUs (AMD EPYC), summing to 6.9 min.", "HSE06 single point (20 atoms, 25 k-points, spin-polarised): 23 s on 16 vCPUs (AMD EPYC).", "HSE06 DFPT permittivity and Born charges with their ground state (20 atoms, 25 k-points, further k-points of its own for the field's response, spin-polarised): 2.3 min on 32 vCPUs (AMD EPYC).", "PBEsol+U single point (20 atoms, 49 k-points, spin-polarised): 8 s on 4 vCPUs (AMD EPYC).", "PBEsol+U single point (20 atoms, 200 k-points, spin-polarised): 9 s on 16 vCPUs (AMD EPYC).", "PBEsol+U relaxation (20 atoms, 49 k-points, spin-polarised, 6 steps): 9 s on 16 vCPUs (AMD EPYC).", "PBEsol+U single point with band energies, 2 runs (20 atoms, 200 k-points, spin-polarised): 11 s (bands at 26 k-points) and 18 s (bands at 68 k-points) on 16 vCPUs (AMD EPYC).", "PBEsol+U DFPT Γ-point phonons, permittivity and Born charges with their ground state (20 atoms, 98 k-points, further k-points of its own for the field's response, spin-polarised): 89 s on 16 vCPUs (AMD EPYC).", "Together these used 4.4 vCPU-hours."]}}